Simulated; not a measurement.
{"material": "MoTeS on PtSSe", "family": "stacked monolayers of transition-metal dichalcogenides", "design": {"first": "PtSSe", "second": "MoTeS"}, "what": "The band offsets of one monolayer on another. The barrier for an electron is the second sheet's conduction edge less the first's, and for a hole the first's valence edge less the second's. Where a sheet's two faces are of different elements, the one named last faces the other sheet. A polar sheet's free structure may be given either way up. No sheet's stability was tested. Structures are Cartesian, in Å.", "method": "Each free sheet is relaxed in r²SCAN+rVV10 within its structure type, after a rough relaxation in PBEsol. Its band edges against the vacuum are HSE06's, with r²SCAN's shift by spin–orbit coupling. A slightly strained common cell, relaxed in r²SCAN+rVV10, adds the dipole that joining makes. It stands for a twisted or incommensurate stack, on which the spacing and binding depend. The sheets' mixing of states and screening of each other are left out, as are excitons, and an alloy is one ordered cell. All is in VASP, without spin polarisation.", "check_against_measurements": {"summary": "Five measured barriers for electrons, all between dichalcogenides of Mo, W or Pt, were missed by 0.07 eV on average, and the difference between two that share a sheet by 0.13 eV, against 0.29 for predicting no change. Three are differences of excitons' energies that neglect their binding, so are probably too small (Baranowski 2017, Catanzaro 2023, Zhao 2024), one is converted from a valence offset (Li 2021, with Goryca 2019's gaps), and the only one from tunnelling spectra was missed by 0.26 eV (Zhang 2025). No polar sheet, no sheet of Zr, Hf or Pd, and no gap or binding energy was checked.", "properties": {"barrier for electrons": {"bar": "missed, with only five measured junctions and four independent changes, where it asks for six of each (their error in a change was 0.13 eV, against 0.29 for predicting none)", "least_change_taken_as_resolved": "0.3 eV"}}, "failed": {"barrier for holes": "an error in a change of 1.12 eV, against a bar of 0.35 and 1.07 for predicting no change, mostly through three doubtful measurements among nine"}}, "caution": "Some of these results are doubtful; see the notes after them.", "first": {"name": "PtSSe", "formula": "PtSeS", "structure_type": "octahedra, like CdI₂", "edges_against_the_facing_vacuum_eV": {"r2SCAN": {"valence": -5.9, "conduction": -4.115}, "HSE06": {"valence": -6.179, "conduction": -3.911}, "HSE06_with_spin_orbit_shift": {"valence": -6.042, "conduction": -3.931}}, "edges_in_this_cell's_zone": ["Γ", "0.45 Å⁻¹ from Γ"], "gap_eV": 2.111, "least_direct_gap_eV": 2.29, "vacuum_rise_from_far_to_facing_side_eV": -0.744, "before_relaxing": {"symbols": ["S", "Pt", "Se"], "cell": [[3.4463, 0.0, 0.0], [-1.72315, 2.984583, 0.0], [0.0, 0.0, 16.970596]], "positions": [[-0.0, 1.989722, 7.0], [0.0, 0.0, 8.359818], [1.72315, 0.994861, 9.970596]]}, "relaxed": {"symbols": ["S", "Pt", "Se"], "cell": [[3.606292, 0.0, 0.0], [-1.803146, 3.12314, 0.0], [0.0, 0.0, 16.576884]], "positions": [[-0.0, 2.082093, 7.0], [-0.0, 0.0, 8.224162], [1.803146, 1.041047, 9.576884]]}}, "second": {"name": "MoTeS", "formula": "MoTeS", "structure_type": "trigonal prisms, like MoS₂", "edges_against_the_facing_vacuum_eV": {"r2SCAN": {"valence": -6.036, "conduction": -4.918}, "HSE06": {"valence": -6.316, "conduction": -4.807}, "HSE06_with_spin_orbit_shift": {"valence": -6.302, "conduction": -4.812}}, "edges_in_this_cell's_zone": ["0.06 Å⁻¹ from Γ", "K"], "gap_eV": 1.49, "least_direct_gap_eV": 1.747, "vacuum_rise_from_far_to_facing_side_eV": 1.564, "before_relaxing": {"symbols": ["S", "Mo", "Te"], "cell": [[3.1571, 0.0, 0.0], [-1.57855, 2.734129, 0.0], [0.0, 0.0, 17.622371]], "positions": [[-0.0, 1.822753, 7.0], [0.0, 0.0, 8.576602], [-0.0, 1.822753, 10.622371]]}, "relaxed": {"symbols": ["S", "Mo", "Te"], "cell": [[3.353592, 0.0, 0.0], [-1.676796, 2.904296, 0.0], [0.0, 0.0, 17.358721]], "positions": [[-0.0, 1.936197, 7.0], [-0.0, 0.0, 8.468787], [-0.0, 1.936197, 10.358721]]}}, "alignment": "type II, with electrons in MoTeS and holes in PtSSe, 1.36 eV apart", "barriers_from_first_into_second_eV": {"electron": -0.746, "hole": 0.125}, "stack": {"principal_strains": [[-0.0159, -0.0159], [0.0167, 0.0167]], "spacing_A": 3.357, "rigid_binding_meV_per_A2": 16.44, "rise_of_second_sheet_by_the_dipole_eV": 0.135, "before_relaxing": {"symbols": ["S", "Pt", "Se", "S", "Pt", "Se", "S", "Pt", "Se", "S", "Pt", "Se", "S", "Pt", "Se", "S", "Pt", "Se", "S", "Pt", "Se", "S", "Pt", "Se", "S", "Pt", "Se", "S", "Pt", "Se", "S", "Pt", "Se", "S", "Pt", "Se", "S", "Mo", "Te", "S", "Mo", "Te", "S", "Mo", "Te", "S", "Mo", "Te", "S", "Mo", "Te", "S", "Mo", "Te", "S", "Mo", "Te", "S", "Mo", "Te", "S", "Mo", "Te", "S", "Mo", "Te", "S", "Mo", "Te", "S", "Mo", "Te", "S", "Mo", "Te"], "cell": [[12.293689, 0.0, 0.0], [-6.146844, 10.646648, 0.0], [0.0, 0.0, 23.274605]], "positions": [[-1.024474, 8.872207, 7.0], [-3.073422, 8.872207, 8.224162], [-2.048948, 7.097765, 9.576884], [-1.024474, 5.323324, 7.0], [-3.073422, 5.323324, 8.224162], [-2.048948, 3.548883, 9.576884], [2.048948, 7.097765, 7.0], [0.0, 7.097765, 8.224162], [1.024475, 5.323324, 9.576884], [5.12237, 8.872207, 7.0], [3.073423, 8.872207, 8.224162], [4.097897, 7.097765, 9.576884], [2.048948, 3.548883, 7.0], [0.0, 3.548883, 8.224162], [1.024474, 1.774441, 9.576884], [5.12237, 5.323324, 7.0], [3.073422, 5.323324, 8.224162], [4.097897, 3.548883, 9.576884], [-4.097897, 7.097765, 7.0], [6.146845, 7.097765, 8.224162], [7.171319, 5.323324, 9.576884], [2.048948, 0.0, 7.0], [0.0, 0.0, 8.224162], [-5.12237, 8.872207, 9.576884], [5.12237, 1.774441, 7.0], [3.073422, 1.774441, 8.224162], [4.097897, 0.0, 9.576884], [8.195793, 3.548883, 7.0], [6.146845, 3.548883, 8.224162], [7.171319, 1.774441, 9.576884], [8.195793, 0.0, 7.0], [6.146845, 0.0, 8.224162], [1.024475, 8.872207, 9.576884], [-1.024474, 1.774441, 7.0], [9.220267, 1.774441, 8.224162], [10.244741, 0.0, 9.576884], [8.821016, 1.261964, 12.915884], [10.239518, 2.626919, 14.384671], [8.821016, 1.261964, 16.274605], [6.456845, 3.718883, 12.915884], [7.875347, 5.083838, 14.384671], [6.456845, 3.718883, 16.274605], [5.511176, 0.442991, 12.915884], [6.929679, 1.807946, 14.384671], [5.511176, 0.442991, 16.274605], [4.092674, 6.175802, 12.915884], [5.511176, 7.540756, 14.384671], [4.092674, 6.175802, 16.274605], [3.147006, 2.89991, 12.915884], [4.565508, 4.264865, 14.384671], [3.147006, 2.89991, 16.274605], [-3.945507, 10.270666, 12.915884], [3.619839, 0.988973, 14.384671], [-3.945507, 10.270666, 16.274605], [1.728503, 8.632721, 12.915884], [3.147005, 9.997675, 14.384671], [1.728503, 8.632721, 16.274605], [0.782835, 5.356829, 12.915884], [2.201337, 6.721783, 14.384671], [0.782835, 5.356829, 16.274605], [-0.162834, 2.080937, 12.915884], [1.255668, 3.445892, 14.384671], [-0.162834, 2.080937, 16.274605], [5.038342, 9.451693, 12.915884], [0.31, 0.17, 14.384671], [5.038342, 9.451693, 16.274605], [-1.581336, 7.813748, 12.915884], [-0.162834, 9.178702, 14.384671], [-1.581336, 7.813748, 16.274605], [9.766684, 4.537856, 12.915884], [-1.108502, 5.902811, 14.384671], [9.766684, 4.537856, 16.274605], [7.402513, 6.994775, 12.915884], [-3.472673, 8.359729, 14.384671], [7.402513, 6.994775, 16.274605]]}, "relaxed": {"symbols": ["S", "Pt", "Se", "S", "Pt", "Se", "S", "Pt", "Se", "S", "Pt", "Se", "S", "Pt", "Se", "S", "Pt", "Se", "S", "Pt", "Se", "S", "Pt", "Se", "S", "Pt", "Se", "S", "Pt", "Se", "S", "Pt", "Se", "S", "Pt", "Se", "S", "Mo", "Te", "S", "Mo", "Te", "S", "Mo", "Te", "S", "Mo", "Te", "S", "Mo", "Te", "S", "Mo", "Te", "S", "Mo", "Te", "S", "Mo", "Te", "S", "Mo", "Te", "S", "Mo", "Te", "S", "Mo", "Te", "S", "Mo", "Te", "S", "Mo", "Te"], "cell": [[12.293689, 0.0, 0.0], [-6.146844, 10.646648, 0.0], [0.0, 0.0, 23.314663]], "positions": [[-1.024795, 8.873207, 7.001387], [-3.074146, 8.872982, 8.252584], [-2.05198, 7.093086, 9.635916], [-1.025325, 5.322391, 7.001107], [-3.073606, 5.322975, 8.249068], [-2.048007, 3.544817, 9.638211], [2.049266, 7.097669, 7.001377], [-0.000554, 7.098236, 8.24839], [1.02658, 5.322953, 9.63015], [5.12264, 8.872958, 7.001927], [3.073974, 8.872576, 8.250695], [4.097597, 7.102673, 9.636507], [2.05004, 3.54948, 7.001356], [-0.000306, 3.547513, 8.249842], [1.028975, 1.774041, 9.639788], [5.122904, 5.323484, 7.00064], [3.074515, 5.323394, 8.24741], [4.102595, 3.550601, 9.638755], [8.196213, 7.096706, 7.001588], [6.147987, 7.098187, 8.252475], [7.171002, 5.321559, 9.641534], [2.048403, 0.000175, 7.002033], [4e-06, -0.000568, 8.251918], [-5.123202, 8.871628, 9.642939], [5.122872, 1.774669, 7.000252], [3.073137, 1.774426, 8.251988], [4.097266, -0.000558, 9.641186], [8.196025, 3.548627, 7.0], [6.147361, 3.549095, 8.251279], [7.170403, 1.775393, 9.64219], [8.194298, 0.000627, 7.000611], [6.145991, 0.000843, 8.249164], [1.019941, 8.874402, 9.634496], [11.269136, 1.773259, 7.001316], [9.22003, 1.773614, 8.251549], [10.242885, 0.002681, 9.641357], [8.822033, 1.262589, 12.99088], [10.239083, 2.62807, 14.446509], [8.821258, 1.261961, 16.313763], [6.456933, 3.716805, 12.990163], [7.874019, 5.084608, 14.446451], [6.456603, 3.719015, 16.313903], [5.515228, 0.444308, 12.991982], [6.930492, 1.807805, 14.446708], [5.511016, 0.442877, 16.313735], [4.092679, 6.169699, 12.999999], [5.511001, 7.540675, 14.445238], [4.09232, 6.176084, 16.314124], [3.145127, 2.897383, 12.995972], [4.565073, 4.263391, 14.446926], [3.147113, 2.900146, 16.313919], [-3.946296, 10.272068, 12.9908], [3.620024, 0.987654, 14.445561], [-3.94539, 10.27043, 16.313354], [1.733389, 8.632529, 13.001043], [3.148631, 9.998415, 14.446445], [1.728331, 8.632438, 16.314498], [0.780015, 5.356552, 13.008369], [2.201844, 6.721468, 14.448006], [0.782892, 5.357063, 16.314663], [-0.168634, 2.082489, 12.994131], [1.255162, 3.444789, 14.447077], [-0.162601, 2.081213, 16.313731], [5.038025, 9.448789, 12.991892], [0.309907, 0.169977, 14.444408], [5.038363, 9.451847, 16.313503], [-1.57745, 7.817988, 13.000233], [-0.161607, 9.179075, 14.447136], [-1.581352, 7.813401, 16.314027], [-2.530318, 4.541325, 12.996279], [-1.109499, 5.903668, 14.447776], [-2.526574, 4.537979, 16.314284], [7.403339, 6.995465, 12.991344], [-3.473239, 8.360287, 14.444954], [7.402516, 6.995029, 16.313447]]}}, "notes_on_the_results": {"warnings": ["One barrier is too near zero for this method to settle the type of alignment."]}, "run_times": ["r²SCAN+rVV10 relaxation of a free sheet in VASP, on 9×9 k-points (3 atoms): 334 s on 16 vCPUs (Intel Xeon).", "r²SCAN and HSE06 bands of a free sheet in VASP, on 18×18 k-points, 2 runs (3 atoms): 262 to 274 s each on 16 vCPUs (AMD EPYC, Intel Xeon).", "r²SCAN bands of a free sheet with spin–orbit coupling in VASP, on 36×36 k-points, 2 runs (3 atoms): 374 to 470 s each on 16 vCPUs (Intel Xeon).", "r²SCAN+rVV10 relaxation of a free sheet in VASP, on 10×10 k-points (3 atoms): 472 s on 16 vCPUs (Intel Xeon).", "r²SCAN+rVV10 search for the stack's spacing in VASP, on 2×2 k-points (75 atoms): 627 s on 60 vCPUs (AMD EPYC).", "r²SCAN+rVV10 relaxation of the stack in VASP, on 2×2 k-points (75 atoms): 1,094 s on 60 vCPUs (AMD EPYC).", "r²SCAN+rVV10 energy and dipole of the stack in VASP, on 2×2 k-points (75 atoms): 705 s on 60 vCPUs (AMD EPYC).", "r²SCAN+rVV10 energy and dipole of the stack's lower sheet in VASP, on 2×2 k-points (36 atoms): 290 s on 60 vCPUs (Intel Xeon).", "r²SCAN+rVV10 energy and dipole of the stack's upper sheet in VASP, on 2×2 k-points (39 atoms): 584 s on 60 vCPUs (AMD EPYC)."]}